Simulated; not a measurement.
{"formula": "Mg3AgAl3Ge2", "space_group": "P-62m", "property": "orbital make-up of the electronic states", "method": {"name": "r²SCAN, with Löwdin's projections of the states", "program": "our DFT code", "known_error": "In our tests on 61 crystals, our DFT code and VASP agreed within 0.05 eV on a centre and 1 point on a share nine times in ten, but another choice of orbitals often changes a share by 10 to 60% of itself, and typically moves a centre by 0.1 eV, or by 0.3 for an early metal's d and 0.7 for a metal's p."}, "notes": ["Our DFT code projects the states on free atoms' orbitals, made orthogonal by Löwdin's method, and our own script averages over energy, so counts and shares are approximate.", "A shell's centre is the mean energy of the middle 80% of its filled states, over all its element's atoms, and its marks are the means around their 10% and 90% points. Its count includes its share of the bonds, so a formally empty shell has one too.", "Energies are from the Fermi level, and states are counted down to −12 eV, or −17 for Al 3p, Ge 4s and Ge 4p. A shell may have gaps between its marks, so its centre is a mean and needn't be a level. Weight in a distant band can pull a mark far out, and the centre too.", "Densities of states are of both spins, and are converged to about 5%, except beside narrow peaks and in dips. Those at the Fermi level are averaged over about 0.1 eV, so beside a steep edge they take in its tail."], "caution": "Some of these results are doubtful; see the notes after them.", "values": {"filled_shells": {"Ag 4d": {"electrons_per_atom": 9.7, "centre_eV": -6.52, "lower_mark_eV": -7.1, "upper_mark_eV": -5.6}, "Al 3p": {"electrons_per_atom": 2.6, "centre_eV": -4.16, "lower_mark_eV": -9.2, "upper_mark_eV": -1.0}, "Ge 4s": {"electrons_per_atom": 1.4, "centre_eV": -9.08, "lower_mark_eV": -11.0, "upper_mark_eV": -3.7}, "Ge 4p": {"electrons_per_atom": 3.7, "centre_eV": -3.35, "lower_mark_eV": -6.5, "upper_mark_eV": -1.0}}, "states_at_the_fermi_level_per_eV_per_atom": 0.29, "mean_states_per_eV_per_atom_in_ranges_from_the_fermi_level": {"−1.5 to 0 eV": 0.28, "−0.3 to 0 eV": 0.2, "0 to 0.3 eV": 0.28, "0 to 1.5 eV": 0.31}, "shares_at_the_fermi_level_percent": {"Al 3p": 31, "Ge 4p": 18, "Ge 4s": 5, "Ag 4d": 3, "the rest": 43}, "states_at_the_fermi_level_per_eV_per_atom_of_its_element": {"Ag 4d": 0.09, "Al 3p": 0.27, "Ge 4s": 0.061, "Ge 4p": 0.23}}, "structure": {"cell": {"a": 6.742, "c": 4.143}, "sites": [["Mg", "3f", 0.412, 0, 0], ["Ag", "1a", 0, 0, 0], ["Al", "3g", 0.7527, 0, 0.5], ["Ge", "2d", "1/3", "2/3", 0.5]], "relaxed_in": "r²SCAN", "starting_structure": "a calculated one from the Alexandria database"}, "ground_state": {"method": "r²SCAN", "program": "our DFT code", "energy_above_hull_meV_per_atom": 39, "magnetic_order": "none"}, "notes_on_the_results": {"notes": ["Within 1.5 eV of the Fermi level the density of states, per eV and atom and averaged over about 0.1 eV, is highest (0.42) at +0.95 eV. Within 1.5 eV of the Fermi level it is lowest (0.15) at −0.35 eV.", "The rest of the states lies in shells that aren't named, such as most elements' outer s, or in no orbital, as between the atoms. At the Fermi level it is so large that the named shells are a poor description. Most metals' empty p shells aren't projected on, so their neighbours' counts and shares take in part of that weight."]}, "run_times": {"this_property": ["Our DFT code, r²SCAN single point with density of states (9 atoms, 324 k-points, 1,936-point k-mesh for the density of states): 48 s on 4 vCPUs (AMD EPYC)."]}}